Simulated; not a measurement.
{"formula": "InAl3N4", "space_group": "Cm", "property": "phonon-limited carrier mobility", "of": {"carriers": "electrons"}, "method": {"name": "Iterated Boltzmann equation with all phonons and electron–phonon matrix elements in PBEsol at the structure given, dipoles and quadrupoles included, on bands that our own script fitted to HSE06's, without spin–orbit coupling", "program": "ABINIT 10.8.3, and our DFT code for HSE06's bands", "known_error": "It leaves out defects, dopants and two-phonon scattering, and in our tests on ten mobilities it gave 0.7 to 3.2 times the measured value, and typically 1.7 times."}, "notes": ["The mobility is the ordered model's. Order can split the bands' edges, and scattering by disorder is left out, so the disordered alloy's may be several times lower.", "The conductivity mass is the harmonic mean over three axes.", "The permittivities are PBEsol's, with its gap widened by 1.25 eV, as much as HSE06 widens it between PBEsol's edges. 1/ε∞ − 1/ε₀, together with the polar phonons' energy, sets how strongly those of long wavelength scatter. The polar phonons that scatter most may lie below the highest. At shorter wavelengths the scattering keeps more of PBEsol's own screening.", "Values without an axis are means over directions.", "The acoustic phonons' share is that of the resistivity's mean over directions, on the coarser mesh of wavevectors.", "The remaining notes are on the crystal's structure and ground state.", "The gap in r²SCAN is typically 20 to 30% too narrow, by our tests."], "values": {"drift_mobility_300K_cm2_per_V_s": 790, "principal_drift_mobility_300K_cm2_per_V_s": [690, 820, 860], "weighted_mobility_300K_cm2_per_V_s": 110, "diffusion_coefficient_300K_cm2_per_s": 20, "momentum_relaxation_time_300K_fs": 120, "acoustic_branches_share_of_resistance_to_nearest_5_percent": 30, "conductivity_mass_300K_in_electron_masses": 0.27, "principal_conductivity_mass_300K_in_electron_masses": [0.25, 0.28, 0.28], "density_of_states_mass_of_all_valleys_300K_in_electron_masses": 0.26, "effective_density_of_states_300K_1e19_per_cm3": 0.34, "modelled_seebeck_coefficient_at_1e18_per_cm3_300K_microvolt_per_K": -290, "modelled_highest_power_factor_300K_microwatt_per_cm_K2": 14, "electronic_permittivity": 4.6, "static_permittivity": 8.9, "highest_phonon_energy_meV": 106}, "structure": {"cell": {"a": 11.774, "b": 3.202, "c": 5.575, "beta": 117.84}, "sites": [["In", "2a", 0, 0, 0], ["Al", "2a", 0.2443, 0, 0.5813], ["Al", "2a", 0.4968, 0, 0.5036], ["Al", "2a", 0.7546, 0, 0.0932], ["N", "2a", 0.2037, 0, 0.2049], ["N", "2a", 0.4232, 0, 0.734], ["N", "2a", 0.6861, 0, 0.6944], ["N", "2a", 0.9375, 0, 0.2983]], "relaxed_in": "r²SCAN", "starting_structure": "an ordered model of a disordered alloy, made by putting other elements into a structure from the Materials Project or the Crystallography Open Database and relaxing it with the learned potential PET-OMat"}, "ground_state": {"method": "r²SCAN", "program": "our DFT code", "energy_above_hull_meV_per_atom": 85, "magnetic_order": "none"}, "notes_on_the_results": {"notes": ["The electrons lie in one valley at Γ.", "The Seebeck coefficient and the power factor are from a model with these carriers alone, in which the conductivity is a power of the energy, fitted to the Boltzmann equation's solution. The power factor is the highest within the doping that the model covers, at about 5 × 10¹⁸ per cm³. The model leaves out scattering by dopants, screening by their carriers, and phonon drag. In our tests on 19 samples of seven crystals, within the doping that it covers, the model gave 0.3 to 1.4 times the measured Seebeck coefficients, and typically 0.8 times. It gave 1.2 to 6 times four measured power factors. Whether a crystal with so wide a gap can be doped that far isn't calculated. With a third as many wavevectors the power factor is 10% higher.", "With PBEsol's own bands (conductivity mass 0.25 mₑ) and electronic permittivity (5.2), the mobility would be about 1.2 times as high. With a third as many wavevectors for the carriers, the mobility is 12% higher, so a finer mesh would probably lower it further. That is for the mean. The coarser mesh gives principal values of 770, 910 and 970.", "A first run, on a mesh of 66×66×42 wavevectors for the carriers, gave 870 cm²/(V s) as a mean over directions, with principal values of 760, 900 and 960. Since a third as many changed that by over 25% in at least one direction, a second run was made on 94×94×62, and the other numbers here are from that."]}, "run_times": {"this_property": ["ABINIT, PBEsol search for band valleys with its ground state (8 atoms): 8.5 min on 32 vCPUs (AMD EPYC).", "ABINIT, PBEsol DFPT electron–phonon coupling with its ground state and iterative Boltzmann mobilities, 2 runs (8 atoms, 75-point q-mesh): 9.1 h (k-meshes up to 66×66×42 near the band edge) and 20 h (k-meshes up to 94×94×62 near the band edge) on 60 vCPUs (Intel Xeon)."]}}